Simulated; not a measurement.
{"formula": "Ba2Mg3H10", "space_group": "C2/m", "property": "orbital make-up of the electronic states", "method": {"name": "r²SCAN, with Löwdin's projections of the states", "program": "our DFT code", "known_error": "In our tests on 61 crystals, our DFT code and VASP agreed within 0.05 eV on a centre and 1 point on a share nine times in ten, but another choice of orbitals often changes a share by 10 to 60% of itself, and typically moves a centre by 0.1 eV, or by 0.3 for an early metal's d and 0.7 for a metal's p."}, "notes": ["Our DFT code projects the states on free atoms' orbitals, made orthogonal by Löwdin's method, and our own script averages over energy, so counts and shares are approximate.", "A shell's centre is the mean energy of the middle 80% of its filled states, over all its element's atoms, and its marks are the means around their 10% and 90% points. Its count includes its share of the bonds, so a formally empty shell has one too.", "Energies are from the valence-band top, and states are counted down to −12 eV, or −17 for Ba 5p. A shell may have gaps between its marks, so its centre is a mean and needn't be a level. Weight in a distant band can pull a mark far out, and the centre too.", "The shares of the highest filled and the lowest empty state are means over any states that are degenerate with them. Those within 0.3 eV can differ, since a flatter band nearby can outweigh that state.", "The rest of the states lies in shells that aren't named, such as most elements' outer s, or in no orbital, as between the atoms. At the lowest empty state it is so large that the named shells are a poor description. Most metals' empty p shells aren't projected on, so their neighbours' counts and shares take in part of that weight.", "The empty d shell of Ba is projected on for the shares, and not for the counts.", "The d shell of Ba is wide enough to take in part of the neighbours' states, so its weight in the filled states can be too high.", "These states are calculated without spin–orbit coupling, which would split Ba 5p.", "The remaining notes are on the crystal's structure and ground state.", "The gap in r²SCAN is typically 20 to 30% too narrow, by our tests."], "structure": {"cell": {"a": 17.936, "b": 5.835, "c": 7.836, "beta": 111.92}, "sites": [["Ba", "4i", 0.1149, 0, 0.7238], ["Ba", "4i", 0.215, 0, 0.3064], ["Mg", "4g", 0, 0.2457, 0], ["Mg", "4i", 0.3266, 0, 0.988], ["Mg", "4i", 0.4268, 0, 0.5547], ["H", "4e", 0.25, 0.25, 0], ["H", "4h", 0, 0.2811, 0.5], ["H", "4i", 0.0226, 0, 0.1804], ["H", "4i", 0.2671, 0, 0.7265], ["H", "4i", 0.3651, 0, 0.2552], ["H", "4i", 0.4771, 0, 0.8231], ["H", "8j", 0.1097, 0.2405, 0.0177], ["H", "8j", 0.1502, 0.2639, 0.4847]], "relaxed_in": "r²SCAN", "starting_structure": "a calculated one from the Materials Project"}, "values": {"filled_shells": {"Ba 5p": {"electrons_per_atom": 6.0, "centre_eV": -11.7, "lower_mark_eV": -12.0, "upper_mark_eV": -11.0}, "H 1s": {"electrons_per_atom": 1.7, "centre_eV": -1.9, "lower_mark_eV": -4.2, "upper_mark_eV": -0.6}}, "shares_within_0.3_eV_of_the_valence_band_top_percent": {"H 1s": 87, "Ba 5d": 9, "the rest": 4}, "shares_within_0.3_eV_of_the_conduction_band_bottom_percent": {"Ba 5d": 64, "H 1s": 5, "the rest": 31}, "shares_of_the_highest_filled_state_percent": {"H 1s": 90, "Ba 5d": 6, "the rest": 4}, "shares_of_the_lowest_empty_state_percent": {"Ba 5d": 46, "H 1s": 2, "the rest": 52}}, "ground_state": {"method": "r²SCAN", "program": "our DFT code", "energy_above_hull_meV_per_atom": 0, "magnetic_order": "none"}, "notes_on_the_results": {"notes": ["The highest energy at which Ba 5p holds most of the states is −11.42 eV, and the next band begins 5.40 eV above that."]}, "run_times": {"this_property": ["Our DFT code, r²SCAN single point with density of states, 2 runs (30 atoms, 100 k-points, 800-point k-mesh for the density of states): 47 to 57 s each on 16 vCPUs (AMD EPYC).", "Of these, the runs added for the analysis of the shells (methods run: r²SCAN) used 15 vCPU-minutes.", "Of these, the runs added for the analysis of the band edges (methods run: r²SCAN) used 13 vCPU-minutes.", "A calculation may also rest on runs that weren't added for it."]}}